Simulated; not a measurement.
{"formula": "K3Sc2CrSe6", "space_group": "C2/m", "property": "magnetic ordering temperature, exchange couplings and magnons", "method": {"name": "r²SCAN+rVV10 fit to collinear orders' energies, with a classical Monte Carlo", "program": "The DFT code and UppASD 6.0.2", "known_error": "On insulators in our tests, it came within a quarter of the measured ordering temperature for 8 of 17, and was mostly too high."}, "notes": ["These values belong to the calculated collinear order, which may well not be the real one, and another order would have others.", "The couplings are from the energies of collinear orders, with the relaxed crystal held. 10 runs were made, in cells of up to 24 atoms. The k-meshes have 16 to 20 points.", "The Curie–Weiss temperature is much rougher than an ordering temperature, and can have the wrong sign where couplings compete.", "A coupling's neighbours are the number of such pairs that an atom of its first site has, on average.", "With the same couplings, quantum spins S would have mean-field and Curie–Weiss temperatures (S + 1)/S times as large as these classical ones.", "For Cr, Mn, Fe and Ni, r²SCAN's couplings are about 1.2 to 2.2 times too strong (judging by Alaei et al., arXiv:2504.15764). Classical spins order too low, which partly hides that in the temperature.", "The remaining notes are on the crystal's structure and ground state.", "Without a U, the gap in r²SCAN+rVV10 of a compound with moments on an open d shell can be several times too narrow.", "r²SCAN+rVV10 can choose the wrong magnetic order, or give one to a crystal that really has none."], "caution": "Some of these results are doubtful; see the notes after them.", "values": {"curie_temperature_K": 8.0, "mean_field_temperature_K": 16, "curie_weiss_temperature_K": 16, "model_keeps_the_order": true, "magnon_bandwidth_meV": 4.3, "mean_spins_with_what_they_induce_μB": {"Cr": 3.0}, "chief_couplings": [{"pair": "Cr–Cr", "distance_Å": 6.78, "neighbours": 6, "J_meV": 0.71}]}, "structure": {"cell": {"a": 6.781, "b": 11.748, "c": 7.822, "beta": 106.84}, "sites": [["K", "2a", 0, 0, 0], ["K", "4g", 0, 0.3294, 0], ["Sc", "4h", 0, 0.1662, 0.5], ["Cr", "2d", 0, 0.5, 0.5], ["Se", "4i", 0.2444, 0, 0.6939], ["Se", "8j", 0.2244, 0.3398, 0.6924]], "relaxed_in": "r²SCAN+rVV10", "starting_structure": "a calculated one from the Alexandria database"}, "ground_state": {"method": "r²SCAN+rVV10", "program": "dft", "energy_above_hull_meV_per_atom": 19, "magnetic_order": "ferromagnetic", "kind_of_order_is_decided_in_this_method": false}, "notes_on_the_results": {"notes": ["They are fitted to E = −Σ J e·e over pairs of unit vectors, so a positive J favours parallel spins. There are 4 couplings, out to 8.7 Å, which take in those of longer bonds. Of the couplings, 2 are too small to tell from none, and taken as none. The fit misses the energies by 0.11 meV per spin, where those energies span 3.0 meV per spin. So large a misfit could hide weak couplings that matter, so the results are rough.", "All of one atom's couplings add up to: Cr +4.26 meV.", "In the model this order is stable against every small turn, so no spiral, canting or other order lies lower.", "In one direction its order has next to no stiffness, since its layers or chains are hardly coupled or since couplings cancel, and a lone layer or chain of such spins never quite orders. So the Monte Carlo's figure is only an estimate: the temperature at which the order spreads across the finite sample that was simulated, or across one of its layers. Whether and where the real crystal orders would depend on its anisotropy and on quantum fluctuations, which are left out.", "The magnons are from linear spin-wave theory without anisotropy, and some spins twist almost freely, at least in one direction, so no stiffness is given for the long waves.", "The remaining notes are on the crystal's structure and ground state.", "The magnetic order is undecided, since the lowest states are too close to rank with confidence."]}, "run_times": {"this_property": ["r²SCAN+rVV10 single point, 10 runs (24 atoms, spin-polarised): from 13 s (16 k-points) to 44 s (20 k-points) on 16 vCPUs, summing to 3.5 min.", "UppASD, classical Heisenberg Monte Carlo temperature scan with the model's ground state and spin waves (1 spin and 3 couplings per cell, supercells of some thousands of spins): 40 s on 16 vCPUs (Intel Xeon).", "Together these used 66 vCPU-minutes."]}}